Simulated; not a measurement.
{"material": "amorphous Hf₅₂Si₃₂Sr₁₆ oxide", "nominal_atomic_percent": {"Hf": 18.31, "O": 64.79, "Si": 11.27, "Sr": 5.63}, "how_its_cells_were_made": "The learned potential PET-MAD-S 1.6 cooled 6 melts of about 98 atoms (starting temperature 4000 to 4500 K) at 88 to 98 K/ps, with its pressure corrected to DFT's, to 45% of their starting temperature, and then to 300 K in a few ps. VASP, in r²SCAN+rVV10 without spin, then relaxed each glass's atoms and volume at 0 K. Springs kept the hot anions from pairing. So fast a quench leaves more disorder than a real glass has, and the composition may really crystallise or unmix.", "cells": 6, "density": {"method": "The volume that VASP's r²SCAN+rVV10 gave after the learned potential's quench.", "known_error": "It was 4% from the measured density (root mean square) in 45 oxide glasses and dense films.", "g_per_cm3": 6.15}, "thermal_conductivity": {"method": "Calculated by the harmonic theory of Allen and Feldman, in r²SCAN+rVV10 without spin, by our plane-wave PAW DFT code. That relaxed each cell's atoms again at its volume, to 0.003 eV/Å, and found its force constants by perturbation theory, at 500 eV and Γ. They were interpolated to 4×4×4 wavevectors, with the long-ranged forces of the Born charges. A mode's diffusivity sums its couplings to the others by the heat flux, and we gave that sum's delta function a Gaussian's standard deviation of 1.2 meV, which is four spacings of the lower half of the modes. The modes have Bose–Einstein statistics, and the structure is frozen at every temperature. Anharmonicity, the long free paths of sound waves, any electrons' heat and a film's interfaces are left out.", "known_error": "It usually reads low, and it failed its check on films. For about 55 bulk oxide glasses at room temperature, it gave a median 0.8 of the measured value, and 0.65 to 1.1 for eight in ten. About a quarter of those were measured as diffusivities, which we multiplied by our own heat capacities. For 19 oxide and nitride films the median was 0.8 too, but that range was 0.5 to 1.6, and it predicted the changes between one laboratory's films no better than assuming none. In–Zn and In–Ga–Zn oxides read 0.45 to 0.75, and no oxide of Hf or Zr could be checked. Other temperatures are nearly unchecked, and the cold values can be much lower still, as Si₃N₄'s was at 100 K.", "numerical_tests": "In tests on three to fourteen oxide cells each, other k-points, a higher cutoff or HSE06 moved the value at 300 K by under 2%. Twice the atoms moved Al₂O₃'s by 2%, and SiO₂'s by −1 ± 8%. VASP's force constants, with our own sum, agreed within 3% in two cells.", "at_300_k_w_per_m_k": 0.575, "its_standard_error_over_the_cells": 0.01, "by_cell_at_300_k_w_per_m_k": {"1": 0.56, "2": 0.578, "3": 0.542, "4": 0.568, "5": 0.581, "6": 0.622}, "thermal_diffusivity_at_300_k_mm2_per_s": 0.27, "by_temperature_w_per_m_k": {"100 K": 0.317, "150 K": 0.414, "200 K": 0.485, "250 K": 0.537, "300 K": 0.575, "400 K": 0.626, "500 K": 0.656, "600 K": 0.675}}, "minimum_thermal_conductivity": {"method": "Cahill and Pohl's formula, for comparison, with the speeds of sound from Voigt's averages of VASP's r²SCAN+rVV10 elastic constants. For those a learned potential proposed how the ions follow a strain.", "known_error": "For about 75 oxides and nitrides, the value at 300 K was a median 1.0 times the measured one, and 0.7 to 1.6 for eight in ten. Such cells' Young's moduli average about a fifth under the measured ones, so the speeds are probably a tenth low.", "longitudinal_and_transverse_speeds_km_per_s": [4.37, 2.39], "at_300_k_w_per_m_k": 0.81, "at_high_temperature_w_per_m_k": 0.88}, "thermodynamics": {"method": "Our harmonic sums over the same r²SCAN+rVV10 modes of our DFT code, at constant volume.", "known_error": "They weren't checked against measurements. They leave out anharmonicity, expansion, the glass transition and the configurational entropy.", "heat_capacity_j_per_g_k": {"100 K": 0.15, "150 K": 0.219, "200 K": 0.273, "250 K": 0.315, "300 K": 0.347, "400 K": 0.392, "500 K": 0.419, "600 K": 0.437}, "vibrational_entropy_at_300_k_j_per_k_and_mole_of_atoms": 19.4, "zero_point_energy_mev_per_atom": 77.1}, "vibrations": {"method": "Our sums over the same harmonic r²SCAN+rVV10 modes and Allen–Feldman diffusivities of our DFT code, with the cells pooled. A participation ratio is 1 where all atoms share a mode's energy equally.", "known_error": "They weren't checked against measurements. In four cells of various glasses, VASP's wavenumbers agreed within about 5 cm⁻¹ (root mean square). So small a cell describes the lowest band poorly, and overstates a localised mode's participation ratio.", "columns": ["per cent of the modes", "their mean diffusivity in mm²/s", "per cent of the conductivity at 300 K", "their mean participation ratio at Γ", "per cent of the infrared intensity at Γ, by the Born charges of every cell"], "by_wavenumber_per_cm": {"0 to 100": [10.5, 0.483, 26.3, 0.21, 0.8], "100 to 200": [18.0, 0.315, 28.3, 0.31, 4.2], "200 to 300": [14.5, 0.222, 14.9, 0.36, 9.4], "300 to 400": [11.7, 0.191, 9.3, 0.31, 11.1], "400 to 500": [11.9, 0.208, 8.9, 0.29, 17.3], "500 to 600": [9.9, 0.207, 6.2, 0.25, 11.8], "600 to 700": [5.9, 0.206, 3.0, 0.18, 7.9], "700 to 800": [4.2, 0.121, 1.0, 0.11, 6.0], "800 to 900": [4.2, 0.096, 0.6, 0.09, 10.0], "900 to 1000": [4.8, 0.153, 0.8, 0.12, 11.4], "1000 to 1100": [3.8, 0.17, 0.6, 0.09, 9.0], "1100 to 1200": [0.5, 0.098, 0.0, 0.05, 1.2]}}, "dielectric_response": {"method": "Perturbation theory in r²SCAN+rVV10 by our DFT code, on a shifted 2×2×2 mesh, with the ions' part from the harmonic modes at Γ. One soft mode can dominate that part in a cell, so these are medians over every cell.", "known_error": "These weren't themselves checked against measurements. In 356 oxide cells both constants were a median 2% above those of a method in VASP, whose static constant erred by about 25% against measured oxides. That one was 1.6 to 1.8 times too high for five of nine films with much La or Zr, and only 0.4 to 0.6 of the four highest measured constants, those of Nb₂O₅, SrTa₂O₆, LaLuO₃ and a bismuth borate.", "electronic_dielectric_constant": 3.3, "static_dielectric_constant": 11.4, "mean_born_charges_e": {"Hf": 4.61, "O": -2.1, "Si": 3.36, "Sr": 2.6}}, "run_times": ["r²SCAN+rVV10 relaxation, perturbation theory with a field and Allen–Feldman sums in our DFT code, 6 runs (97 to 99 atoms): 601 to 794 s each on 16 vCPUs (AMD EPYC)."]}